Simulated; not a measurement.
{"formula": "Sr3(AsO4)2", "space_group": "R-3m", "property": "band gap", "method": {"name": "HSE06, without phonons or spin–orbit coupling, but for the values that name the coupling", "program": "dft"}, "notes": ["Coordinates of k are in the reciprocal axes of the conventional cell."], "caution": "The crystal's structure or ground state is in some doubt; see the notes after the results.", "structure": {"cell": {"a": 5.588, "c": 20.064}, "sites": [["Sr", "3a", 0, 0, 0], ["Sr", "6c", 0, 0, 0.2033], ["As", "6c", 0, 0, 0.4062], ["O", "6c", 0, 0, 0.3226], ["O", "18h", 0.1649, 0.8351, 0.5656]], "relaxed_in": "r²SCAN", "starting_structure": "a calculated one from the Materials Project"}, "values": {"band_gap_eV": 6.15, "gap_type": "indirect", "valence_top_at": "zone-boundary point k = (0, 0, 1.5)", "conduction_bottom_at": "Γ", "least_direct_gap_eV": 6.21, "least_direct_gap_at": "Γ", "band_gap_with_spin_orbit_eV": 6.14}, "ground_state": {"method": "r²SCAN", "program": "dft", "energy_above_hull_meV_per_atom": 0, "band_gap_eV": 5.03, "magnetic_order": "none"}, "notes_on_the_results": {"notes": ["The gap with spin–orbit coupling is HSE06's, less the 0.01 eV that the coupling takes from the gap in r²SCAN on this structure.", "The remaining notes are on the crystal's structure and ground state.", "Learned potentials relaxed some other structures of this formula and put them higher, and DFT didn't calculate them, so one may still be lower."], "on_the_method": {"known_error": "In our tests on 19 crystals other than halides to which it gave over 6 eV, HSE06 missed the measured gap, mostly an edge of absorption, by 0.65 eV on average, and was usually too narrow."}}, "run_times": {"this_property": ["HSE06 single point with band energies (13 atoms, 36 k-points, bands at 2 k-points): 15 s on 16 vCPUs (AMD EPYC).", "r²SCAN+SOC single point with band energies (13 atoms, 4×4×4 k-mesh, with a search for the band edges over many further k-points): 8 s on 16 vCPUs (AMD EPYC).", "Together these used 6.1 vCPU-minutes.", "Of these, the runs added for a study of the band edges with spin–orbit coupling (methods run: r²SCAN+SOC) used 2.1 vCPU-minutes.", "A calculation may also rest on runs that weren't added for it."]}}